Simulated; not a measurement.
{"formula": "Ca2PdZn2", "space_group": "Immm", "property": "surface energy and work function", "of": {"face": "(1 0 1)", "terminations": ["2 Zn, with Ca at 1.29 Å beneath it as cut", "Ca, with Pd at 0.78 Å beneath it as cut"]}, "method": {"name": "r²SCAN on a slab", "program": "dft", "known_error": "In our r²SCAN tests, work functions were 0.2 eV too low on average and up to 0.7 (37 faces of 16 crystals), and five elements' mean surface energies within 21% of measurement; compounds' are untested."}, "notes": ["The surface stress is rough: in our test on one face of a metal, it went from 0.8 to 1.9 N/m with the mesh and the thickness.", "The cut breaks 22.9 Ca–Zn (3.17 Å), 7.6 Ca–Ca (3.61 Å), 7.6 Ca–Pd (3.72 Å) and 7.6 Pd–Zn (2.63 Å) bonds per nm², for the two new faces together.", "The slab's two sides differ, so its energy and stress are their means, and any pair of numbers is in the order of the terminations.", "The slab is bare and stoichiometric. A learned potential (PET-OMat) chose its cut and starting positions, from which r²SCAN relaxed it, with its middle held. A reconstruction may have been missed, and no other thickness was tried."], "values": {"mean_surface_energy_J_per_m2": 1.0, "work_function_eV": [4.0, 2.88], "mean_tensile_surface_stress_averaged_over_directions_N_per_m": 0.2, "outer_atoms_move_out_from_slab_middle_A": [{"Zn": -0.17}, {"Ca": 0.04}]}, "structure": {"cell": {"a": 4.634, "b": 5.032, "c": 9.348}, "sites": [["Ca", "4i", 0, 0, 0.3113], ["Pd", "2b", 0, 0.5, 0.5], ["Zn", "4g", 0, 0.2494, 0]], "relaxed_in": "r²SCAN", "starting_structure": "a calculated one from the Alexandria database", "slab": {"atoms": 20, "thickness_A": 16.6, "surface_cell": {"a": 5.03, "b": 5.79, "gamma": 115.7}}}, "ground_state": {"method": "r²SCAN", "program": "dft", "energy_above_hull_meV_per_atom": 23, "magnetic_order": "none"}, "notes_on_the_results": {"notes": ["Another cut of this face gives 0.93 J/m²."]}, "run_times": {"this_property": ["The learned potential PET-OMat, first guess at the structure, which DFT may not use (5 atoms): 10 s on 4 vCPUs (AMD EPYC).", "The learned potential PET-OMat, screening and relaxations of candidate slabs, 3 runs (at most 112 atoms): from 34 s (1 face) to 2.6 min (12 faces) on 16 vCPUs, summing to 3.9 min.", "r²SCAN relaxation in a fixed cell (20 atoms, 64 k-points, cell with vacuum, 4 steps): 70 s on 4 vCPUs (AMD EPYC 9R14).", "r²SCAN relaxation in a fixed cell, 3 runs (cell with vacuum): from 43 s (20 atoms, 64 k-points, 4 steps) to 1.9 min (40 atoms, 32 k-points, 5 steps) on 16 vCPUs (Intel Xeon), summing to 4.3 min.", "r²SCAN single point, 4 runs: from 28 s (5 atoms, 2,160 k-points) to 1.7 min (20 atoms, 132 k-points, cell with vacuum) on 4 vCPUs, summing to 4.6 min.", "r²SCAN single point, 4 runs: from 42 s (10 atoms, 1,056 k-points) to 76 s (40 atoms, 66 k-points, cell with vacuum) on 16 vCPUs (Intel Xeon), summing to 3.8 min.", "Together these used 3.6 vCPU-hours.", "These runs were for 4 cuts of its faces together."]}}